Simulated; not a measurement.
{"material": "Al(001) on BN(0001) (layered boron nitride structure)", "family": "metal films on ceramics with which they would react", "design": {"metal": "Al(001)", "substrate": "hBN(0001)"}, "interface": "Al(001) on BN(0001) (layered boron nitride structure)", "metal_structure": "fcc", "model": "A clean film on a clean face, at 0 K. It is strained to a common cell with at least six of its atoms to a layer, and never to a smaller one or a multiple of that, even where the two lattices match, so it usually meets the face at many different sites. The work of adhesion is the work to part them, or twice the metal's surface energy if that is less. The contact angle follows from it by the Young–Dupré equation.", "method": "r²SCAN+rVV10 with PAW at 450 eV, in the DFT code. The learned potential PET-MAD searched for the face's reconstruction and the film's placing, and DFT relaxed the lowest that it found, with the ceramic's lower half held and the film's outer layers rigid. There is no dipole correction. Each material's crystal and surface energy, and an insulator's band edges, were calculated once beforehand, and aren't among this design's timed runs.", "check_against_measurements": {"summary": "This method failed its check. On 45 pairs that would react, changes in the work of adhesion were 1.3 J/m² from those of liquid drops, mostly read at second hand, where 0.45 was allowed and predicting none gives 0.94. Under half of the large changes had the right sign. The drops' works were divided by 0.78, for temperature. A real drop lies on the products of its reaction, while this film lies on the unreacted crystal. The angle was not scored, and the height and any barrier are unchecked.", "properties": {}}, "work_of_adhesion_J_per_m2": 0.3, "work_to_part_J_per_m2": 0.3, "work_to_part_before_sides_relax_J_per_m2": 0.31, "work_to_part_by_PET_MAD_J_per_m2": 0.02, "given_back_as_sides_relax_J_per_m2": {"film": 0.0, "ceramic": 0.01}, "contact_angle_degrees": 139, "metal_surface_energy_J_per_m2": 1.2, "ceramic_surface_energy_mean_of_both_faces_J_per_m2": 0.2, "first_layer_above_highest_ceramic_atom_angstrom": 3.87, "first_layer_to_nearest_ceramic_atom": {"Al–B": {"least_angstrom": 3.88, "mean_angstrom": 4.0, "film_atoms": 8, "film_atoms_near_the_least": 8, "near_means_within_angstrom": 0.35}, "Al–N": {"least_angstrom": 3.88, "mean_angstrom": 4.0, "film_atoms": 8, "film_atoms_near_the_least": 8, "near_means_within_angstrom": 0.35}}, "in_the_top_angstrom_of_a_cell_of_the_bare_face": "1 N and 1 B", "area_angstrom2": 65.0, "film_principal_strains": [0.0585, -0.0357], "angle_as_laid_between_film_shortest_in_plane_bond_and_face_shortest_repeat_degrees": 5.2, "k_mesh": [4, 3, 1], "electron_barrier_with_HSE06_edges_eV": 3.25, "ceramic_HSE06_gap_on_its_mesh_eV": 5.73, "barrier_range_over_the_middle_atoms_eV": 0.04, "barrier_definition": "The bulk's HSE06 conduction edge, lined up on the electrostatic potential at the slab's middle atoms, less the slab's r²SCAN+rVV10 Fermi level. The range is the span of those atoms' line-ups. That span is between single sites of a thin, relaxed slab, and isn't the mean's error. In 173 test designs the innermost atoms alone moved the mean by at most about 0.25 eV.", "bulk_HSE06_and_r2SCAN_edges_seconds_on_16_CPUs": 17, "structure_relaxed_by_PET_MAD": {"cell_angstrom": [[-1.25, 6.497, 0.0], [-10.002, 0.0, 0.0], [0.0, 0.0, 31.837]], "elements": ["B", "B", "B", "B", "B", "B", "B", "B", "B", "B", "B", "B", "N", "N", "N", "N", "N", "N", "N", "N", "N", "N", "N", "N", "B", "B", "B", "B", "B", "B", "B", "B", "B", "B", "B", "B", "N", "N", "N", "N", "N", "N", "N", "N", "N", "N", "N", "N", "B", "B", "B", "B", "B", "B", "B", "B", "B", "B", "B", "B", "N", "N", "N", "N", "N", "N", "N", "N", "N", "N", "N", "N", "B", "B", "B", "B", "B", "B", "B", "B", "B", "B", "B", "B", "N", "N", "N", "N", "N", "N", "N", "N", "N", "N", "N", "N", "Al", "Al", "Al", "Al", "Al", "Al", "Al", "Al", "Al", "Al", "Al", "Al", "Al", "Al", "Al", "Al", "Al", "Al", "Al", "Al", "Al", "Al", "Al", "Al", "Al", "Al", "Al", "Al", "Al", "Al", "Al", "Al"], "positions_angstrom": [[-6.241, 0.726, 5.502], [-7.491, 2.892, 5.502], [-8.742, 5.057, 5.502], [-3.741, 0.726, 5.502], [-4.991, 2.892, 5.502], [-6.241, 5.057, 5.502], [-1.24, 0.726, 5.502], [-2.49, 2.892, 5.502], [-3.741, 5.057, 5.502], [-8.742, 0.726, 5.502], [-9.992, 2.892, 5.502], [-1.24, 5.057, 5.502], [-7.491, 1.448, 5.5], [-8.742, 3.614, 5.5], [-9.992, 5.779, 5.5], [-4.991, 1.448, 5.5], [-6.241, 3.614, 5.5], [-7.491, 5.779, 5.5], [-2.49, 1.448, 5.5], [-3.741, 3.614, 5.5], [-4.991, 5.779, 5.5], [-9.992, 1.448, 5.5], [-1.24, 3.614, 5.5], [-2.49, 5.779, 5.5], [-7.502, 1.444, 8.813], [-8.752, 3.609, 8.813], [-10.002, 5.775, 8.813], [-5.001, 1.444, 8.813], [-6.251, 3.609, 8.813], [-7.502, 5.775, 8.813], [-2.5, 1.444, 8.813], [-3.751, 3.609, 8.813], [-5.001, 5.775, 8.813], [-10.002, 1.444, 8.813], [-1.25, 3.609, 8.813], [-2.5, 5.775, 8.813], [-6.251, 0.722, 8.813], [-7.502, 2.887, 8.813], [-8.752, 5.053, 8.813], [-3.751, 0.722, 8.813], [-5.001, 2.887, 8.813], [-6.251, 5.053, 8.813], [-1.25, 0.722, 8.813], [-2.5, 2.887, 8.813], [-3.751, 5.053, 8.813], [-8.752, 0.722, 8.813], [-10.002, 2.887, 8.813], [-1.25, 5.053, 8.813], [-6.259, 0.732, 12.341], [-7.51, 2.897, 12.341], [-8.76, 5.062, 12.34], [-3.759, 0.732, 12.339], [-5.009, 2.897, 12.342], [-6.259, 5.063, 12.342], [-1.258, 0.732, 12.336], [-2.509, 2.897, 12.338], [-3.759, 5.062, 12.338], [-8.76, 0.732, 12.338], [-10.01, 2.897, 12.338], [-1.258, 5.062, 12.339], [-7.51, 1.454, 12.338], [-8.76, 3.619, 12.337], [-10.01, 5.784, 12.338], [-5.01, 1.454, 12.342], [-6.26, 3.619, 12.342], [-7.51, 5.784, 12.339], [-2.509, 1.454, 12.338], [-3.759, 3.619, 12.339], [-5.009, 5.784, 12.338], [-10.01, 1.454, 12.335], [-1.259, 3.619, 12.337], [-2.509, 5.784, 12.338], [-7.499, 1.459, 15.82], [-8.75, 3.624, 15.834], [-9.999, 5.789, 15.841], [-4.998, 1.459, 15.812], [-6.249, 3.624, 15.813], [-7.499, 5.79, 15.815], [-2.498, 1.458, 15.83], [-3.748, 3.623, 15.824], [-4.998, 5.789, 15.82], [-9.999, 1.458, 15.844], [-1.248, 3.624, 15.846], [-2.498, 5.789, 15.843], [-6.249, 0.737, 15.81], [-7.5, 2.902, 15.816], [-8.75, 5.068, 15.824], [-3.748, 0.736, 15.813], [-4.998, 2.902, 15.813], [-6.248, 5.068, 15.815], [-1.248, 0.736, 15.837], [-2.498, 2.902, 15.828], [-3.748, 5.067, 15.824], [-8.749, 0.736, 15.835], [-10.0, 2.902, 15.843], [-1.248, 5.068, 15.849], [-11.716, 6.791, 20.283], [-10.001, 4.36, 20.253], [-9.532, 8.424, 20.307], [-15.63, 7.613, 20.307], [-13.909, 5.174, 20.272], [-13.439, 9.227, 20.281], [-17.815, 5.99, 20.303], [-17.344, 10.049, 20.292], [-11.492, 8.832, 22.308], [-9.772, 6.388, 22.312], [-8.057, 3.962, 22.31], [-15.392, 9.641, 22.314], [-13.669, 7.196, 22.314], [-11.952, 4.76, 22.301], [-17.584, 8.018, 22.322], [-15.86, 5.576, 22.315], [-11.722, 6.8, 24.343], [-10.003, 4.364, 24.343], [-9.534, 8.424, 24.343], [-15.629, 7.612, 24.343], [-13.91, 5.176, 24.343], [-13.441, 9.237, 24.343], [-17.817, 5.988, 24.343], [-17.348, 10.049, 24.343], [-11.488, 8.831, 26.337], [-9.768, 6.394, 26.337], [-8.049, 3.958, 26.337], [-15.395, 9.643, 26.337], [-13.676, 7.206, 26.337], [-11.956, 4.77, 26.337], [-17.583, 8.019, 26.337], [-15.864, 5.582, 26.337]]}, "structure_relaxed_by_DFT": {"cell_angstrom": [[-1.25, 6.497, 0.0], [-10.002, 0.0, 0.0], [0.0, 0.0, 31.837]], "elements": ["B", "B", "B", "B", "B", "B", "B", "B", "B", "B", "B", "B", "N", "N", "N", "N", "N", "N", "N", "N", "N", "N", "N", "N", "B", "B", "B", "B", "B", "B", "B", "B", "B", "B", "B", "B", "N", "N", "N", "N", "N", "N", "N", "N", "N", "N", "N", "N", "B", "B", "B", "B", "B", "B", "B", "B", "B", "B", "B", "B", "N", "N", "N", "N", "N", "N", "N", "N", "N", "N", "N", "N", "B", "B", "B", "B", "B", "B", "B", "B", "B", "B", "B", "B", "N", "N", "N", "N", "N", "N", "N", "N", "N", "N", "N", "N", "Al", "Al", "Al", "Al", "Al", "Al", "Al", "Al", "Al", "Al", "Al", "Al", "Al", "Al", "Al", "Al", "Al", "Al", "Al", "Al", "Al", "Al", "Al", "Al", "Al", "Al", "Al", "Al", "Al", "Al", "Al", "Al"], "positions_angstrom": [[-6.241, 0.726, 5.502], [-7.491, 2.892, 5.502], [-8.742, 5.057, 5.502], [-3.741, 0.726, 5.502], [-4.991, 2.892, 5.502], [-6.241, 5.057, 5.502], [-1.24, 0.726, 5.502], [-2.49, 2.892, 5.502], [-3.741, 5.057, 5.502], [-8.742, 0.726, 5.502], [-9.992, 2.892, 5.502], [-1.24, 5.057, 5.502], [-7.491, 1.448, 5.5], [-8.742, 3.614, 5.5], [-9.992, 5.779, 5.5], [-4.991, 1.448, 5.5], [-6.241, 3.614, 5.5], [-7.491, 5.779, 5.5], [-2.49, 1.448, 5.5], [-3.741, 3.614, 5.5], [-4.991, 5.779, 5.5], [-9.992, 1.448, 5.5], [-1.24, 3.614, 5.5], [-2.49, 5.779, 5.5], [-7.502, 1.444, 8.813], [-8.752, 3.609, 8.813], [-10.002, 5.775, 8.813], [-5.001, 1.444, 8.813], [-6.251, 3.609, 8.813], [-7.502, 5.775, 8.813], [-2.5, 1.444, 8.813], [-3.751, 3.609, 8.813], [-5.001, 5.775, 8.813], [-10.002, 1.444, 8.813], [-1.25, 3.609, 8.813], [-2.5, 5.775, 8.813], [-6.251, 0.722, 8.813], [-7.502, 2.887, 8.813], [-8.752, 5.053, 8.813], [-3.751, 0.722, 8.813], [-5.001, 2.887, 8.813], [-6.251, 5.053, 8.813], [-1.25, 0.722, 8.813], [-2.5, 2.887, 8.813], [-3.751, 5.053, 8.813], [-8.752, 0.722, 8.813], [-10.002, 2.887, 8.813], [-1.25, 5.053, 8.813], [-6.25, 0.727, 12.186], [-7.5, 2.892, 12.186], [-8.751, 5.058, 12.186], [-3.75, 0.727, 12.187], [-5.0, 2.892, 12.187], [-6.25, 5.058, 12.186], [-1.249, 0.727, 12.187], [-2.499, 2.892, 12.187], [-3.75, 5.058, 12.187], [-8.751, 0.727, 12.186], [-10.001, 2.892, 12.187], [-1.249, 5.058, 12.187], [-7.5, 1.449, 12.186], [-8.751, 3.614, 12.186], [-10.001, 5.78, 12.187], [-5.0, 1.449, 12.187], [-6.25, 3.614, 12.186], [-7.5, 5.78, 12.186], [-2.5, 1.449, 12.188], [-3.75, 3.614, 12.187], [-5.0, 5.78, 12.187], [-10.001, 1.449, 12.187], [-1.249, 3.614, 12.188], [-2.5, 5.78, 12.188], [-7.508, 1.444, 15.555], [-8.759, 3.61, 15.556], [-10.009, 5.775, 15.558], [-5.008, 1.444, 15.558], [-6.258, 3.61, 15.556], [-7.508, 5.775, 15.554], [-2.508, 1.443, 15.564], [-3.758, 3.609, 15.565], [-5.008, 5.775, 15.56], [-10.009, 1.444, 15.561], [-1.257, 3.61, 15.563], [-2.507, 5.775, 15.563], [-6.258, 0.722, 15.553], [-7.509, 2.888, 15.553], [-8.759, 5.053, 15.554], [-3.758, 0.722, 15.561], [-5.008, 2.888, 15.559], [-6.258, 5.053, 15.554], [-1.257, 0.722, 15.563], [-2.508, 2.887, 15.566], [-3.758, 5.053, 15.564], [-8.759, 0.722, 15.557], [-10.009, 2.888, 15.559], [-1.257, 5.053, 15.561], [-11.722, 6.812, 19.433], [-10.002, 4.374, 19.43], [-9.532, 8.435, 19.429], [-15.625, 7.62, 19.43], [-13.907, 5.186, 19.437], [-13.441, 9.249, 19.432], [-17.815, 5.999, 19.431], [-17.344, 10.058, 19.433], [-11.487, 8.84, 21.455], [-9.768, 6.403, 21.455], [-8.049, 3.967, 21.455], [-15.394, 9.651, 21.457], [-13.675, 7.216, 21.457], [-11.955, 4.779, 21.457], [-17.582, 8.027, 21.455], [-15.864, 5.592, 21.456], [-11.727, 6.805, 23.458], [-10.008, 4.369, 23.458], [-9.539, 8.429, 23.458], [-15.634, 7.617, 23.458], [-13.915, 5.181, 23.458], [-13.446, 9.241, 23.458], [-17.822, 5.993, 23.458], [-17.353, 10.053, 23.458], [-11.492, 8.835, 25.453], [-9.773, 6.399, 25.453], [-8.054, 3.963, 25.453], [-15.4, 9.647, 25.453], [-13.68, 7.211, 25.453], [-11.961, 4.775, 25.453], [-17.587, 8.023, 25.453], [-15.868, 5.587, 25.453]]}, "notes_on_the_results": {"warnings": ["By PET-MAD's energies of known phases, these two would react, by 0.15 eV an atom. This is their contact before any new phase has grown."]}, "run_times": ["search of a film's placings with PET-MAD (128 atoms): 105 s on 16 vCPUs (Intel Xeon).", "r²SCAN+rVV10 relaxation of a slab, 5 runs (32 to 128 atoms): 29 to 805 s each on 16 vCPUs (AMD EPYC, Intel Xeon).", "r²SCAN+rVV10 levels of a slab (128 atoms): 55 s on 16 vCPUs (Intel Xeon)."]}